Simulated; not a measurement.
{"formula": "RbHg2S2Br", "space_group": "P2_1/m", "property": "Bader charges", "method": {"name": "r²SCAN+rVV10, with Bader's analysis of the density", "program": "our DFT code", "known_error": "In our tests on over 100 crystals, our DFT code's and VASP's mean charges of an element differed by 0.01 e in the median, and by about 0.3 e at most, in perchlorates, where our DFT code's match a calculation with all the electrons."}, "notes": ["A Bader charge is not an oxidation state: in a salt it's usually smaller, and in an alloy it also counts how the atoms share the space.", "Our own script averages the atoms' charges, and gives any maximum of the density on a bond between two like atoms of a non-metal or metalloid to those atoms.", "The values leave out spin–orbit coupling.", "The remaining notes are on the crystal's structure and ground state.", "The gap in r²SCAN+rVV10 is typically 20 to 30% too narrow, by our tests."], "values": {"mean_charges_e": {"Rb": 0.83, "Hg": 0.55, "S": -0.58, "Br": -0.78}, "mean_basin_volumes_Å3": {"Rb": 28.6, "Hg": 27.6, "S": 30.8, "Br": 45.5}}, "structure": {"cell": {"a": 6.695, "b": 6.774, "c": 9.334, "beta": 108.94}, "sites": [["Rb", "2e", 0.2158, 0.25, 0.0113], ["Hg", "4f", 0.3047, 0.5027, 0.6341], ["S", "2e", 0.065, 0.25, 0.6371], ["S", "2e", 0.4563, 0.25, 0.382], ["Br", "2e", 0.7342, 0.25, 0.0504]], "relaxed_in": "r²SCAN+rVV10", "starting_structure": "a calculated one from the Alexandria database"}, "ground_state": {"method": "r²SCAN+rVV10", "program": "our DFT code", "energy_above_hull_meV_per_atom": 84, "magnetic_order": "none"}, "notes_on_the_results": {"notes": ["The basins leave out 5% of the cell, where the density is under 0.001 electrons per bohr³."]}, "run_times": {"this_property": ["Our DFT code, r²SCAN+rVV10 single point with Bader charges (12 atoms, 96 k-points): 23 s on 16 vCPUs (Intel Xeon)."]}}